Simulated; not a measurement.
{"formula": "Ni2Mo3O8", "space_group": "P6_3mc", "property": "the paramagnet's gap, local moments and mass enhancement, from its d electrons' repulsion", "method": {"name": "DFT+DMFT, starting from the crystal as relaxed in r²SCAN+U (U = 2.4 eV on Ni and 2.7 eV on Mo)", "program": "w2dynamics 1.1.5; Quantum ESPRESSO 7.5; TRIQS 4.0.2", "settings": {"double_counting": "following", "kelvin": 600, "anion_u": true}, "run_in": "r²SCAN+DMFT at 600 K", "by_quantity": ["band gap: r²SCAN+DMFT at 600 K, paramagnetic"], "in_general": "Dynamical mean-field theory solves open d shells' density–density repulsion by quantum Monte Carlo, without magnetic order, spin–orbit coupling or correlations between atoms. It starts from DFT, with a fixed U lowering anions' p levels. U is from linear response (±0.5 eV), and J 70% of the atom's. Gaps are mostly within 1 eV of measurement (Fe₂O₃'s is nearly doubled), γ within about threefold. Some Mott insulators stay metallic. Its bands are r²SCAN's, or PBEsol's if that loop fails, lets a d count run away or loses a high spin. In our tests its gaps on r²SCAN's and PBEsol's bands differed by up to about 0.8 eV, either way. On r²SCAN's its γ was lower in 9 of 10 metals, typically by 15%, and so further below measurement in 8. On r²SCAN's bands over a third of the high-spin oxides of Mn, Fe and Co didn't settle, and so got no values. On PBEsol's, the fluoride MnF₂'s gap is 2 to 4 eV too narrow. Quantum ESPRESSO gives the bands and U. TRIQS gives the orbitals and lattice sums, and w2dynamics the Monte Carlo, which TRIQS repeats. Our own scripts run the loop, fit the self-energy, and derive gaps, masses and γ.", "caveats": ["A broad band may give none, though it holds many states. The gap is found from a self-energy that is continued from imaginary frequencies, so gaps that differ by under about 0.4 eV may differ only by noise.", "Hund's coupling, the double counting and the use of a U on anions were chosen here to suit measured gaps, masses and heat capacities, perhaps including this crystal's."]}, "structure": {"cell": {"a": 5.745, "c": 9.937}, "sites": [["Ni", "2b", "1/3", "2/3", 0], ["Ni", "2b", "1/3", "2/3", 0.438], ["Mo", "6c", 0.1455, 0.8545, 0.7007], ["O", "2a", 0, 0, 0.0584], ["O", "2b", "1/3", "2/3", 0.8027], ["O", "6c", 0.1691, 0.8309, 0.3165], ["O", "6c", 0.4886, 0.5114, 0.5843]], "relaxed_in": "r²SCAN+U (U = 2.4 eV on Ni and 2.7 eV on Mo)", "starting_structure": "a calculated one from the Materials Cloud three-dimensional crystals database, as copied in the data set Massive Atomic Diversity"}, "values": {"paramagnet's_state_by_DMFT_(insulator_semimetal_bad_metal_damped_metal_or_Fermi_liquid)": "insulator", "paramagnet's_gap_by_DMFT_in_eV": 1.7, "magnetic_ions'_share_of_the_states_at_the_poorer_edge_of_the_gap_by_DMFT_taken_as_0_if_there_is_no_gap_or_a_wide_band_sets_it_in_%": 0, "mass_enhancement_by_DMFT": null, "electronic_heat_capacity_coefficient_γ_by_DMFT_per_formula_unit_in_mJ/(mol_K²)": null, "paramagnet's_largest_lasting_local_moment_along_one_axis_by_DMFT_in_μB": 1.9, "largest_instantaneous_local_moment_along_one_axis_by_DMFT_in_μB": 1.94}, "notes_on_the_results": {"notes": ["DFT+DMFT of the paramagnet at 600 K, by w2dynamics and TRIQS on Quantum ESPRESSO's r²SCAN bands without spin (with a GGA's pseudopotentials). The p levels are lowered by a fixed U, from linear response in other compounds: 8 eV on O. The d shells have U from linear response in PBEsol and J at 70% of the free atom's: 8.9 and 0.93 eV for Ni1; 8.9 and 0.93 eV for Ni2; 3.7 and 0.53 eV for Mo. The response gave no sound U here, within the time allowed, for Ni1, Ni2 and Mo, so the one above is what it usually gives that element in such crystals.", "The paramagnet is an insulator, with a gap of 1.7 eV, where the bands have none. In their nearest 0.5 eV, the main bodies of states are 5% Ni1 d, 5% Ni2 d and 69% Mo d on the filled side and 0% Ni1 d, 0% Ni2 d and 77% Mo d on the empty one.", "Ni1's d shell holds 8.05 electrons with its share of the bonds (8.43 in the bands), and that number fluctuates by ±0.32. Electrons in each orbital, lowest level first (x lies along a, and z at right angles to a and b): e 1.99 × 2; t₂ (dz²) 1.99; t₂ 1.04 × 2.", "Ni1's moment is 1.94 μB at any instant, as a root mean square along one axis, and 1.91 μB of that lasts rather than being screened. Its d states peak at about −2.9 and +4.9 eV from the middle of the gap.", "Ni2's d shell holds 8.11 electrons with its share of the bonds (8.26 in the bands), and that number fluctuates by ±0.37. Electrons in each orbital, lowest level first (x lies along a, and z at right angles to a and b): t₂g (dz²) 1.99; t₂g 1.99 × 2; eg 1.06 × 2.", "Ni2's moment is 1.90 μB at any instant, as a root mean square along one axis, and 1.86 μB of that lasts rather than being screened. Its d states peak at about −3.3, −2.3 and +4.3 eV from the middle of the gap.", "Mo's d shell holds 3.72 electrons with its share of the bonds (3.81 in the bands), and that number fluctuates by ±1.11. Electrons in each orbital, lowest level first: t₂g 1.18; t₂g 1.05; t₂g 0.54; eg 0.44; eg 0.50.", "Mo's moment is 1.55 μB at any instant, as a root mean square along one axis, and 0.04 μB of that lasts rather than being screened. Its d states peak at about −6.4, −1.0, +1.2, +2.6 and +4.9 eV from the middle of the gap. Peaks that lie over 1 eV away are rough, and may merge. A broad band may give none, though it holds many states. The gap is found from a self-energy that is continued from imaginary frequencies, so gaps that differ by under about 0.4 eV may differ only by noise."]}, "run_times": {"this_calculation": ["Quantum ESPRESSO, DFPT@PBEsol linear-response Hubbard U with its ground state, unfinished (26 atoms, 3 perturbed atoms, coarse k- and q-meshes): 3.4 h on 16 vCPUs (AMD EPYC)."]}}